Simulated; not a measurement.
{"formula": "Sr2HfZrO6", "space_group": "Fm-3m", "property": "elastic stiffness", "method": {"name": "r²SCAN, from the stresses under strains of about 1% with the atoms relaxed, at 0 K", "program": "dft", "known_error": "In our tests of r²SCAN on semiconductors and insulators without moments, the bulk modulus was typically 6% from the measured one (167 crystals), and the shear modulus 4%, mostly too high (57)."}, "notes": ["The constants are the independent ones, in Voigt's notation.", "The first three moduli are a polycrystal's, as Hill's means of Reuss's and Voigt's bounds, and they give the sound speeds and the Debye temperature. The hydrostatic bulk modulus is a single crystal's, in the limit of zero pressure. The minimum conductivity is Cahill's estimate of what vibrations alone would carry in the same solid fully disordered, at high temperature, and isn't the crystal's.", "An elastically stable crystal can still have unstable vibrations.", "The values leave out spin–orbit coupling.", "The remaining notes are on the crystal's structure and ground state.", "The gap in r²SCAN is typically 20 to 30% too narrow, by our tests."], "values": {"bulk_modulus_GPa": 171, "shear_modulus_GPa": 102, "young_modulus_GPa": 255, "poisson_ratio": 0.25, "elastically_stable": true, "elastic_constants_GPa": {"C11": 354, "C12": 78.6, "C44": 83.2}, "density_g_per_cm3": 6.36, "hydrostatic_bulk_modulus_GPa": 171, "bulk_modulus_bounds_GPa": [171, 171], "shear_modulus_bounds_GPa": [98.8, 105], "universal_anisotropy_index": 0.32, "bulk_over_shear_modulus": 1.67, "young_moduli_along_x_y_z_GPa": [326, 326, 326], "linear_compressibilities_along_x_y_z_per_TPa": [1.95, 1.95, 1.95], "longitudinal_sound_speed_km_per_s": 6.94, "transverse_sound_speed_km_per_s": 4.0, "mean_sound_speed_km_per_s": 4.44, "debye_temperature_K": 547, "minimum_lattice_thermal_conductivity_W_per_m_K": 1.4}, "structure": {"cell": {"a": 8.265}, "sites": [["Sr", "8c", 0.25, 0.25, 0.25], ["Hf", "4a", 0, 0, 0], ["Zr", "4b", 0.5, 0.5, 0.5], ["O", "24e", 0.2491, 0, 0]], "relaxed_in": "r²SCAN", "starting_structure": "a calculated one from the Materials Project"}, "ground_state": {"method": "r²SCAN", "program": "dft", "energy_above_hull_meV_per_atom": 45, "magnetic_order": "none"}, "notes_on_the_results": {"notes": ["The remaining notes are on the crystal's structure and ground state.", "Another structure of this formula, one from our own calculations in space group P2_1/c, lies 45 meV per atom below the crystal."]}, "run_times": {"this_property": ["r²SCAN relaxation in a fixed cell for the elastic constants, 2 runs (10 atoms, 5×5×5 k-mesh): 12 s (3 steps) and 15 s (5 steps) on 4 vCPUs (AMD EPYC)."]}}